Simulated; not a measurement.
{"film": "CuAl", "face": "η₂-CuAl(001)", "precursor": "Cu(hfac)2", "co_reactants": ["Al(N(CH3)2)3", "H2"], "abbreviations": {"Hhfac": "hexafluoroacetylacetone (enol), C5H2O2F6", "hfac": "hexafluoroacetylacetonate, C5HO2F6"}, "about": "A calculated cycle of thermal atomic layer deposition (ALD), in growth on one face of the film itself, so it says nothing of nucleation on another material. Its values are calculated, and use a measurement only where they say so. The precursor and the process may never have been tried, and volatility wasn't calculated. * marks an adsorbed species, (g) a gas and (s) a solid. Formulas show which atoms are joined, and no multiple bonds.", "caveat": "In rev-vdW-DF2's tests of this slab with Cl, CO and an adatom, a finer k-mesh than the energies' moved an energy of adsorption by up to 0.02 eV (1.6%), a wider cell (where the site was the same) by 0.01 eV (1.1%), and more held layers by 0.05 eV (3.6%), where the percentages are of those energies' mean size. The film is taken to be this form of the crystal, though it may grow in another, or be amorphous.", "series": ["Thermal ALD on η₂-CuAl(001) with Al(N(CH3)2)3 and then H2, in which the metal's precursor changes", "Thermal ALD on η₂-CuAl(001) from Cu(hfac)2, in which the co-reactant changes", "Thermal ALD from Cu(hfac)2 and Al(N(CH3)2)3 and then H2, in which the film or its face changes"], "conditions": "Cu(hfac)2 at 10 Pa for 2 s, then Al(N(CH3)2)3 at 100 Pa for 10 s, then H2 at 100 Pa for 10 s, each followed by 5 s in vacuum. Single Al(N(CH3)2)3 units are in equilibrium with larger molecules, which are taken to land as such units with no barrier.", "method": {"slab": "The slab was cut from the crystal at rev-vdW-DF2's lattice (a = 12.064, b = 4.085, c = 6.914 Å), and is 11.3 Å thick, with its lowest 70% of atoms held and Al and Cu outermost. That cell is monoclinic, with β = 124.9°. In rev-vdW-DF2 it had the lowest surface energy of 43 endings of 6 low-index faces that aren't polar, each in its smallest cell, at chemical potentials midway between those of the film's equilibria with its two neighbouring solids.", "dft": "Plane-wave PAW DFT in our DFT code. Each adsorbed fragment and each step was calculated alone on a slab about 11 to 14 Å wide. Learned potentials proposed poses and paths, and rev-vdW-DF2 gave the structures and the adsorbates' harmonic vibrations. r²SCAN+rVV10, optB88-vdW and RPBE are single points on those. optB88-vdW is close kin to rev-vdW-DF2, so their agreement shows little. RPBE has no dispersion, and can leave a molecule unbound on those structures, which acts as a false barrier to its landing, so its kinetics means little for bulky precursors.", "network": "The steps were listed by rule: the loss of each ligand, the scissions of small fragments, chosen transfers of H and of ligands, and the ways to volatile products. A step outside that list may be faster. A metal complex or silane that any of our cycles doses is taken only in the pose in which it lands, even where a step makes it on the face. Some have a form that is lower by 0.2 to about 2 eV, so such a step can be far too slow. A larger ligand breaks down only by the one or two routes that a rough search with the learned potential PET-MAD found easiest, and takes H in one order. That choice matters: for one Ru precursor, adding other cycles' carbon fragments cut the growth 7 to 600 times, and the precursor's own deposition thousands of times. The co-reactant by itself runs on all this cycle's steps, which depend on the precursor's ligands, so its own deposit, and whether growth counts as self-limited, can differ greatly between cycles on one face.", "rates": "Harmonic transition-state theory, on the adsorbates' own modes less a saddle's lowest, with those under 50 cm⁻¹ raised to that, and ideal gases with their full entropy. There's no tunnelling, and equivalent paths count once. Diffusion and a molecule's landing in its adsorbed state are assumed to have no barrier. An atom joins or leaves a solid, with no barrier, as a bare adatom. On a flat face a lone one usually lies well above the solid, so the last ligand may leave more easily at a real step or island. A metal atom can also do so with one of the face's O, as at a kink, and in a further run with one halogen. Either can give etching, which may or may not be real. Where DFT's layers of a compound film's own elements, or of Al or Zn, gather into islands, atoms also pass straight between those and the solids, which can speed etching as well as growth, though a step's values are a lone adatom's. Other atoms first have to leave theirs.", "simulation": "Our own mean-field rate equations, with 15 sites a nm² and nothing fitted to measurements, ran from the clean face for up to 100 cycles. Residues can go on building up for thousands, so even a growth that isn't marked as still changing may later fall, or stop. By-products never return, one with a metal, Si or B but no C or H leaves no faster than its vapour pressure in that functional allows (where it isn't also a reactant, and the calculated solids and 100 Pa of O2 can make it up; RPBE's is often many powers of ten above the others', and can give false etching), and the face keeps its structure. In a cycle, residues stay on top and block the face, and a solid that their chemical potentials favour is only noted. The precursor was also run by itself, on the steps that all its cycles on this face share, and once more with its metal's carbides, nitrides, oxides and phosphides free to grow and one atomic layer of the film within reach. Any carbon of its own can also become graphite, with no barrier, in a third such run, and in no other. In those three its own O, and its N except on a nitride, are crowded as its other fragments are. No other solid has a surface of its own, so the model can miss the growth of an oxide that ends a real window. The cycles ended sooner only where they repeated exactly, or were very slow to integrate. Any others are marked as still changing if their deposit varied by over 5% plus 0.005 atoms a nm² in the last 30, unless they swing. A swing's mean can depend on the time steps. The metal and each calculated compound of the film's two elements can grow, with no barrier to nucleation or to mixing, though a bare metal atom reaches a compound only through its pure solid, and one atomic layer of the earlier film can react in each cycle, or in the whole of a reactant's run by itself. Many windows rest on that depth. Bare foreign adatoms that are under 1e-20 a site name no solid, unless the face also holds islands of them, or bare carbon chains.", "crowding": "A fragment's binding weakens as in DFT's layers of it, or of one with the same two or more atoms other than H, and steeply beyond the densest, which a small cell can make too sharp for a large ligand. Any other, and NH3, is raised by the layer's spreading pressure times its van der Waals footprint, and if it's volatile by at most its binding. Any attraction in DFT's layers is left out, unless single atoms gather into islands. A gas with a calculated vapour pressure counts as volatile above 1e-4 Pa, a sharp switch that can itself start or stop the growth. Only this cycle's own layers lend their curves, so another cycle on this face may crowd the same fragment differently. A molecule that may lie on top of the layer takes almost no room, so one that evaporates slowly can pile up past a layer. A metal complex's saddle is raised as its reactants are, and any other by the mean of its two sides. There are no hydrogen bonds between unlike species, so NH3 and H2O are hindered too much. In 5678 of our rev-vdW-DF2 calculations of a fragment or a saddle in a layer of another, made after this rule was chosen, the mean rise was 0.52 eV, and 0.80 eV by this rule, whose mean error was 0.50 eV (77% of the rises' mean size). 40% of those layers were of O, CO, Cl or F, and 75% on pure metals. A full layer can jam, since a step's products need their whole size in it, which can give a false lack of growth. Growth can be very sensitive to those sizes: making one residue 7% smaller cut one cycle's a hundredfold, and giving fragments that differ only in H their own sizes, in place of one, moved some onsets by over 200 K, in several functionals alike. The model also assumes that H crowds only H, that bare metal atoms crowd only each other, that a co-reactant's own O, N, halogen, Si, B, Al or Zn species crowd only each other (but for O beside a halide or oxide precursor), and that all the rest crowd each other. In DFT's layers those groups do crowd each other. The assumption stands in for a real layer's defects and for reactions on top of it, so the groups' amounts can add up to more than a real face holds. One further run has a single group. Where a layer was calculated in two cells, and its lone fragment binds more strongly in the wider one than in the narrower, that gain is left out, as is any smaller repulsion."}, "checks_against_measurements": ["This model missed our pass mark against published processes (70% of each outcome right, and temperatures within 50 K, better than guessing their median and 75% in order). So did an earlier version, whose cases guided its changes. It ran at its own doses, on flat faces, and is fitted to no case, but wasn't built blind to any. Growth counted, self-limited or not, at any temperature that the paper tried, unless one foreign solid stayed favoured. The figures are rev-vdW-DF2's. Its new cases are too few for a pass. Of 6 processes that grew the metal, it grew it in 3, but all of those are just old cases with one more dose. In 6 that grew an oxide or a nitride, it grew no metal, but nothing else either. For 7 precursors, its temperatures of decomposition were a mean 219 K from the published ones (42% of the absolute temperature; +162 K with its sign), or 120 K (23%; +40 K) if their carbon can become graphite, against 85 K for guessing their median. Many of the published ones are only upper bounds, and one is disputed. On the old cases, which are no test of the changes, it grew the metal in 19 of the 24 that did (RPBE in 4, and rev-vdW-DF2 in 2 if every adsorbate crowds every other), and wrongly in 3 of the 11 that didn't. It was off by 78 K (16%; +58 K) in 18 lowest reported temperatures of growth, against 47 K for guessing, and by 267 K (50%; +255 K) in 8 of decomposition, or 126 K (24%; +37 K) with graphite, against 86 K. Temperatures outside 50 to 650 °C count as those ends, and without graphite 9 of the 15 precursors didn't decompose below 650 °C. Most of the processes that grew the metal burn the ligands of Ru, Rh or Ir, and none confirms the model's growth from a chloride, or of a silicide or an aluminide.", "The model also missed our pass mark on published processes for Co, Cu, Ni, Pt, W and four nitrides, with no silicide or aluminide among them. They were listed beforehand, but the model was then changed after runs on closely related cycles, and a few weren't calculated. In rev-vdW-DF2 it grew the metal in 13 of 15 that did (7 if every adsorbate crowds every other, and 4 in RPBE), though two of those were only a Cu precursor's own decomposition. The count stayed at 13 until more of nitrogen's steps were added, which made it 14, but that came after these results had been seen, so the gain is no test. It grew the metal in just 2 of 12 more that had been set aside as poorer tests. It grew a conducting nitride in 2 of 10 that did, and only from 450 °C. Of 28 that gave an oxide, another nitride or nothing, it wrongly grew the conductor in 11 (4 with that crowding), and nothing in 14. With O₂ or O₃ as the only co-reactant, all 12 processes of Co, Cu, Ni and W really gave oxides, but it gave the metal in 7. It was off by a mean 122 K (23% of the absolute temperature; +89 K with its sign) in 11 lowest reported temperatures of growth, most of all on the nitrides, against 79 K for guessing their median. In 11 temperatures of decomposition, many only bounds and none on Cu or Ni, it was off by 264 K (51%; +264 K), or 135 K (26%; +84 K) with graphite, against 66 K. Those figures count as 650 °C the 2 that didn't grow below that, and the 7 that didn't decompose (1 with graphite).", "Against the tabulated enthalpies of 26 whole reactions of 12 precursors (halides, carbonyls and RuO₄), for each molecule of precursor, the mean absolute error was 1.57 eV (47% of the mean size) in rev-vdW-DF2, 1.59 (47%) in r²SCAN+rVV10, 1.94 (57%) in optB88-vdW and 1.76 (52%) in RPBE. Every one was too far uphill in every method, so the methods' spread doesn't show this error. VASP repeated three of them in all but RPBE, and was a further 0.05 to 0.36 eV uphill (2% to 13% of the error). In rev-vdW-DF2, 93 differences between them of over 0.3 eV (5.1 on average) were 15% off, and 95% had the right sign. So rev-vdW-DF2 missed our pass mark (0.5 eV and 15%). For 3 that burn two precursors' ligands, the mean absolute error was 5.53 eV (8.9% of the mean size) in rev-vdW-DF2, 4.46 (7.1%) in r²SCAN+rVV10, 5.67 (9.1%) in optB88-vdW and 4.88 (7.8%) in RPBE. So rev-vdW-DF2 missed our pass mark (the same).", "Against 15 barriers of small molecules on Ru, Rh, Ir and NiAl, derived from measurements (three are those of functionals that match molecular beams, one of them RPBE), the mean absolute error was 0.41 eV (46% of the mean size) in rev-vdW-DF2, 0.50 (55%) in r²SCAN+rVV10, 0.35 (39%) in optB88-vdW and 0.16 (18%) in RPBE. On average rev-vdW-DF2 put the 7 from the gas 0.56 eV (77%) too low, the 5 splittings on the surface 0.29 eV (31%) too low and the 3 recombinations 0.28 eV (22%) too high. In rev-vdW-DF2, 29 differences between them of over 0.2 eV (0.87 on average) were 58% off, and 86% had the right sign. So rev-vdW-DF2 missed our pass mark (0.2 eV and 25%, with differences under 50% off and 85% right in sign). RPBE met it. Trends between faces are barely tested. No measured case had a halogen, a precursor or a large ligand, or was on Mo or a silicide.", "Against 9 binding energies of H, O and small molecules on Ru, Rh and Ir, derived from measurements, the mean absolute error was 0.33 eV (29% of the mean size) in rev-vdW-DF2, 0.49 (43%) in r²SCAN+rVV10, 0.33 (29%) in optB88-vdW and 0.29 (25%) in RPBE. In rev-vdW-DF2, all of them were too strong. RPBE's error is mostly that of NH₃ and two alkanes, which it binds too weakly or not at all. In rev-vdW-DF2, 7 differences between them of over 0.2 eV (0.61 on average) were 25% off, and 100% had the right sign. So rev-vdW-DF2 missed our pass mark (0.2 eV and 25%, with differences under 50% off and 85% right in sign). Trends between faces are barely tested. No measured case had a halogen, a precursor or a large ligand, or was on Mo or a compound."], "this_network": {"fragments": 113, "steps": {"with a saddle": 161, "with no saddle on their lowest proposed path": 2, "with an estimated top": 4, "dropped, since a fragment of theirs falls apart by itself": 1, "left out for want of a value": 1}, "layers": 21, "left_out": ["AlH(hfac)* → AlH* + hfac*"]}, "how_steps_are_given": "Each functional's list is the reaction energy and the barrier (electronic, in eV), and log10 of the rate constant per second at 200, 300 and 400 °C. All are for the bare face, and count from reactants that lie apart, so crowding changes them. A rate is the constant times each reactant's coverage, and a landing's is for one site at its dose's pressure. The bonds and the prefactor are rev-vdW-DF2's, and the prefactor goes with the electronic barrier at 300 °C. The lists of fastest steps rank only scissions, chosen transfers and desorption, and not additions or most other reverse steps, which may be faster.", "cycle": {"simulation": "rev-vdW-DF2's at 400 °C", "outcome": "no growth of CuAl, with solid Al2O3 favoured; the co-reactant by itself, from the clean face, goes on depositing its own metal", "route": "A closed route for one unit of film, which doesn't run at any useful rate. It's pieced together from the commonest steps in any of that simulation's cycles, with a preference for taking up a co-reactant and for ordinary by-products.", "net": {"reaction": "Cu(hfac)2(g) + [Al(N(CH3)2)3]2(g) + 13/2 H2(g) → CuAl(s) + Al(N(CH3)2)2(hfac)(g) + 4 CH3NCH2(g) + CH3CCH(g) + C2H4(g) + 2 H2O(g) + 6 HF(g)", "electronic energy, and free energy at 200, 300 and 400 °C with each gas at 1 bar, in eV": {"rev-vdW-DF2": [1.79, -3.94, -5.2, -6.44], "r²SCAN+rVV10": [2.6, -3.13, -4.39, -5.63], "optB88-vdW": [2.26, -3.46, -4.72, -5.96], "RPBE": [-1.4, -7.12, -8.38, -9.62]}, "agreement": "The functionals agree on the sign at 300 °C, where they differ by up to 3.99 eV, or 70% of its mean size.", "by_other_methods": {"about": "Enthalpy at 298 K, partly from measurement. The gases and the solid's free atoms are in each method, in Gaussians, with rev-vdW-DF2's vibrations. The atoms condense by their elements' measured enthalpies of sublimation (CRC Handbook, 2000), and a compound forms from its elements in rev-vdW-DF2. It has no spin–orbit coupling, whose lowering of a heavy atom would put deposition further downhill. No rate or simulation uses it. Against the tabulated enthalpies of 12 reductions of gaseous halides and oxides by H₂, the mean absolute error was 0.46 eV (20% of the mean size) in ωB97M-V, 0.55 (23%) in ωB97M(2) and 0.35 (15%) in CCSD(T). So ωB97M-V missed our pass mark (0.5 eV and 15%). On the 26 reactions by which the slabs' methods were checked, the mean absolute error was 0.72 eV (21% of the mean size) in ωB97M-V, 0.85 (25%) in ωB97M(2) and 0.32 (9.4%) in CCSD(T). On the 3 that burn ligands, the mean absolute error was 1.68 eV (2.7% of the mean size) in ωB97M-V, 1.68 (2.7%) in ωB97M(2) and 0.32 (2.1%) in CCSD(T) (on the 1 that gave a value). No scored case had Rh or Ir.", "enthalpy_at_25_°C_eV": {"ωB97M-V": 2.15, "ωB97M(2)": 1.77}}}, "doses": [{"dose": "Cu(hfac)2", "sum": "Cu(hfac)2(g) + Al(N(CH3)2)2* + Al* → CuAl(s) + Al(N(CH3)2)2(hfac)* + CCCHC(C)O* + 6 F* + O*", "steps": [{"step": "Cu(hfac)2(g) → Cu(hfac)2*", "rev-vdW-DF2": [-5.24, 0.0, 3.6, 3.5, 3.5], "r²SCAN+rVV10": [-5.44, 0.0, 3.6, 3.5, 3.5], "optB88-vdW": [-5.73, 0.0, 3.6, 3.5, 3.5], "RPBE": [-2.63, 0.0, 3.6, 3.5, 3.5]}, {"step": "Cu(hfac)2* → Cu(CF2C(O)CHC(CF3)O)(hfac)* + F*, with no saddle by assumption", "note": "Many starts of Cu(hfac)2* fell apart as they relaxed on the learned potential PET-MAD, so the simulation lets it split and rejoin with no saddle, beside any path that has one. DFT didn't test that.", "reaction_energy_eV": {"rev-vdW-DF2": -2.26, "r²SCAN+rVV10": -2.28, "optB88-vdW": -2.41, "RPBE": -2.24}}, {"step": "Cu(CF2C(O)CHC(CF3)O)(hfac)* → Cu(hfac)* + CF2C(O)CHC(CF3)O*", "rev-vdW-DF2": [-1.1, 0.16, 10.8, 11.1, 11.4], "r²SCAN+rVV10": [-0.96, 0.19, 10.5, 10.9, 11.2], "optB88-vdW": [-1.09, 0.15, 10.9, 11.2, 11.4], "RPBE": [-1.02, 0.1, 11.5, 11.7, 11.9], "bonds_at_the_saddle": "Cu–C 2.85 Å", "log10_prefactor": 12.6}, {"step": "Cu(hfac)* → Cu* + hfac*", "rev-vdW-DF2": [0.12, 0.83, 4.0, 5.5, 6.6], "r²SCAN+rVV10": [0.44, 1.15, 0.6, 2.8, 4.3], "optB88-vdW": [0.05, 0.77, 4.7, 6.1, 7.1], "RPBE": [0.01, 0.69, 5.6, 6.8, 7.7], "bonds_at_the_saddle": "Cu–O 3.54 Å", "log10_prefactor": 12.9}, {"step": "Al(N(CH3)2)2* + hfac* → Al(N(CH3)2)2(hfac)*", "rev-vdW-DF2": [-0.16, 0.66, 5.7, 7.0, 7.8], "r²SCAN+rVV10": [-0.31, 0.68, 5.5, 6.8, 7.7], "optB88-vdW": [-0.2, 0.63, 6.0, 7.2, 8.0], "RPBE": [0.04, 0.79, 4.4, 5.8, 6.9], "bonds_at_the_saddle": "Al–O 2.69 Å", "log10_prefactor": 12.8}, {"step": "CF2C(O)CHC(CF3)O* → CF3C(O)CHC(CF)O* + F*", "note": "Its lowest proposed path had no saddle. Any further barrier is the height of a pose on that path over the lowest one.", "rev-vdW-DF2": [-1.8, 0.08, 12.2, 12.3, 12.4], "r²SCAN+rVV10": [-1.74, 0.1, 12.0, 12.1, 12.2], "optB88-vdW": [-1.96, 0.04, 12.5, 12.6, 12.6], "RPBE": [-1.72, 0.14, 11.5, 11.7, 11.9], "log10_prefactor": 13.0}, {"step": "CF3C(O)CHC(CF)O* → CF2C(O)CHC(CF)O* + F*", "rev-vdW-DF2": [-1.53, 0.24, 10.1, 10.5, 10.8], "r²SCAN+rVV10": [-1.55, 0.23, 10.2, 10.6, 10.9], "optB88-vdW": [-1.69, 0.21, 10.4, 10.7, 11.0], "RPBE": [-1.03, 0.4, 8.4, 9.2, 9.7], "bonds_at_the_saddle": "C–F 1.58 Å", "log10_prefactor": 12.6}, {"step": "CF2C(O)CHC(CF)O* → CC(O)CHC(CF2)O* + F*", "rev-vdW-DF2": [-2.48, 0.4, 8.9, 9.6, 10.2], "r²SCAN+rVV10": [-2.61, 0.4, 8.9, 9.6, 10.2], "optB88-vdW": [-2.48, 0.42, 8.6, 9.4, 10.0], "RPBE": [-2.77, 0.37, 9.2, 9.9, 10.4], "bonds_at_the_saddle": "C–F 1.72 Å", "log10_prefactor": 13.1}, {"step": "CC(O)CHC(CF2)O* → CC(O)CHC(CF)O* + F*", "rev-vdW-DF2": [-1.58, 0.18, 11.2, 11.5, 11.7], "r²SCAN+rVV10": [-1.69, 0.16, 11.5, 11.7, 11.9], "optB88-vdW": [-1.72, 0.12, 11.9, 12.1, 12.2], "RPBE": [-1.39, 0.28, 10.2, 10.7, 11.0], "bonds_at_the_saddle": "C–F 1.82 Å", "log10_prefactor": 13.1}, {"step": "CC(O)CHC(CF)O* → CC(O)CHC(C)O* + F*", "rev-vdW-DF2": [-2.13, 0.15, 12.2, 12.4, 12.6], "r²SCAN+rVV10": [-2.06, 0.29, 10.7, 11.2, 11.5], "optB88-vdW": [-2.17, 0.09, 12.8, 12.9, 13.0], "RPBE": [-2.11, 0.1, 12.8, 12.9, 13.0], "bonds_at_the_saddle": "C–F 1.93 Å", "log10_prefactor": 13.7}, {"step": "CC(O)CHC(C)O* → CCCHC(C)O* + O*", "rev-vdW-DF2": [-0.87, 0.96, 3.5, 5.2, 6.5], "r²SCAN+rVV10": [-0.66, 1.09, 2.1, 4.1, 5.5], "optB88-vdW": [-1.11, 0.77, 5.5, 6.9, 7.9], "RPBE": [-0.94, 0.9, 4.1, 5.8, 6.9], "bonds_at_the_saddle": "C–O 1.90 Å", "log10_prefactor": 13.7}, {"step": "Cu* → Cu(s)", "reaction_energy_eV": {"rev-vdW-DF2": -0.56, "r²SCAN+rVV10": -0.84, "optB88-vdW": -0.5, "RPBE": -0.47}}, {"step": "4 Cu(s) + Al* → Cu4Al(s)", "times": "1/4", "reaction_energy_eV": {"rev-vdW-DF2": -0.73, "r²SCAN+rVV10": -0.99, "optB88-vdW": -0.61, "RPBE": -0.83}}, {"step": "1/3 Cu4Al(s) + Al* → 4/3 CuAl(s)", "times": "3/4", "reaction_energy_eV": {"rev-vdW-DF2": -0.55, "r²SCAN+rVV10": -0.81, "optB88-vdW": -0.44, "RPBE": -0.59}}]}, {"dose": "Al(N(CH3)2)3", "sum": "Al(N(CH3)2)2(hfac)* + [Al(N(CH3)2)3]2(g) → Al(N(CH3)2)2(hfac)(g) + 2 Al(N(CH3)2)3*", "steps": [{"step": "Al(N(CH3)2)2(hfac)* → Al(N(CH3)2)2(hfac)(g)", "rev-vdW-DF2": [3.78, 3.78, -18.3, -11.3, -6.5], "r²SCAN+rVV10": [4.14, 4.14, -22.1, -14.5, -9.2], "optB88-vdW": [4.11, 4.11, -21.8, -14.2, -9.0], "RPBE": [1.16, 1.16, 9.7, 11.7, 13.1], "log10_prefactor": 21.9}, {"step": "[Al(N(CH3)2)3]2(g) → 2 Al(N(CH3)2)3*", "rev-vdW-DF2": [-4.14, 0.0, 4.7, 4.6, 4.3], "r²SCAN+rVV10": [-4.46, 0.0, 4.7, 4.6, 4.5], "optB88-vdW": [-4.27, 0.0, 4.7, 4.6, 4.5], "RPBE": [-1.81, 0.0, -0.3, -1.7, -2.7]}]}, {"dose": "H2", "sum": "2 Al(N(CH3)2)3* + CCCHC(C)O* + 13/2 H2(g) + 6 F* + O* → Al(N(CH3)2)2* + Al* + 4 CH3NCH2(g) + CH3CCH(g) + C2H4(g) + 2 H2O(g) + 6 HF(g)", "steps": [{"step": "Al(N(CH3)2)3* → Al(N(CH3)2)2* + N(CH3)2*", "times": "2", "rev-vdW-DF2": [-0.33, 0.92, 4.0, 5.6, 6.8], "r²SCAN+rVV10": [-0.21, 1.09, 2.2, 4.2, 5.6], "optB88-vdW": [-0.31, 0.91, 4.0, 5.7, 6.9], "RPBE": [-0.16, 0.78, 5.5, 6.9, 7.9], "bonds_at_the_saddle": "Al–N 3.56 Å", "log10_prefactor": 13.7}, {"step": "Al(N(CH3)2)2* → Al(N(CH3)2)* + N(CH3)2*", "rev-vdW-DF2": [0.45, 1.24, 0.7, 3.0, 4.6], "r²SCAN+rVV10": [0.63, 1.43, -1.2, 1.4, 3.2], "optB88-vdW": [0.42, 1.23, 0.8, 3.1, 4.7], "RPBE": [0.38, 1.12, 2.1, 4.1, 5.5], "bonds_at_the_saddle": "Al–N 3.27 Å", "log10_prefactor": 13.9}, {"step": "CCCHC(C)O* → CHCC* + CCO*", "rev-vdW-DF2": [0.82, 1.5, -1.4, 1.3, 3.3], "r²SCAN+rVV10": [0.83, 1.46, -1.0, 1.6, 3.5], "optB88-vdW": [0.73, 1.5, -1.4, 1.4, 3.3], "RPBE": [0.56, 1.14, 2.5, 4.5, 6.0], "bonds_at_the_saddle": "C–C 2.09 Å", "log10_prefactor": 14.5}, {"step": "Al(N(CH3)2)* → Al* + N(CH3)2*", "rev-vdW-DF2": [0.25, 0.93, 4.6, 6.2, 7.4], "r²SCAN+rVV10": [0.5, 1.2, 1.6, 3.8, 5.4], "optB88-vdW": [0.19, 0.87, 5.2, 6.8, 7.9], "RPBE": [0.16, 0.81, 5.8, 7.3, 8.3], "bonds_at_the_saddle": "Al–N 3.37 Å", "log10_prefactor": 14.4}, {"step": "N(CH3)2* → CH3NCH2* + H*", "times": "4", "rev-vdW-DF2": [0.13, 0.82, 5.5, 6.9, 7.8], "r²SCAN+rVV10": [0.24, 0.82, 5.6, 6.9, 7.9], "optB88-vdW": [0.02, 0.81, 5.7, 7.0, 8.0], "RPBE": [0.24, 0.82, 5.6, 6.9, 7.9], "bonds_at_the_saddle": "C–H 1.97 Å", "log10_prefactor": 14.1}, {"step": "CH3NCH2* → CH3NCH2(g)", "times": "4", "rev-vdW-DF2": [2.05, 2.05, -3.1, 0.5, 3.1], "r²SCAN+rVV10": [2.06, 2.06, -3.2, 0.5, 3.1], "optB88-vdW": [2.19, 2.19, -4.5, -0.6, 2.1], "RPBE": [1.2, 1.2, 6.0, 8.0, 9.5], "log10_prefactor": 18.6}, {"step": "CCO* → C2* + O*", "rev-vdW-DF2": [-0.35, 0.79, 4.6, 6.0, 7.0], "r²SCAN+rVV10": [-0.41, 0.9, 3.5, 5.1, 6.2], "optB88-vdW": [-0.48, 0.73, 5.3, 6.5, 7.4], "RPBE": [-0.19, 1.17, 0.6, 2.7, 4.1], "bonds_at_the_saddle": "C–O 1.77 Å", "log10_prefactor": 13.0}, {"step": "H2(g) → H2*", "times": "13/2", "rev-vdW-DF2": [-0.05, 0.0, 5.8, 5.7, 5.7], "r²SCAN+rVV10": [-0.05, 0.0, 5.8, 5.7, 5.7], "optB88-vdW": [-0.06, 0.0, 5.8, 5.7, 5.7], "RPBE": [0.01, 0.01, 5.8, 5.7, 5.7]}, {"step": "H2* → 2 H*", "times": "13/2", "rev-vdW-DF2": [-0.36, 0.49, 6.2, 6.9, 7.3], "r²SCAN+rVV10": [-0.34, 0.64, 4.6, 5.6, 6.2], "optB88-vdW": [-0.46, 0.47, 6.5, 7.1, 7.5], "RPBE": [-0.26, 0.63, 4.7, 5.7, 6.3], "bonds_at_the_saddle": "H–H 0.97 Å", "log10_prefactor": 11.2}, {"step": "CHCC* + H* → CH2CC*", "rev-vdW-DF2": [-0.56, 0.68, 6.1, 7.3, 8.1], "r²SCAN+rVV10": [-0.63, 0.71, 5.7, 7.0, 7.9], "optB88-vdW": [-0.45, 0.74, 5.4, 6.7, 7.6], "RPBE": [-0.51, 0.66, 6.3, 7.5, 8.3], "bonds_at_the_saddle": "C–H 1.72 Å", "log10_prefactor": 13.2}, {"step": "CH2CC* + H* → CH3CC*", "rev-vdW-DF2": [-0.06, 1.26, -0.5, 1.8, 3.5], "r²SCAN+rVV10": [-0.13, 1.23, -0.2, 2.1, 3.7], "optB88-vdW": [-0.03, 1.38, -1.7, 0.8, 2.6], "RPBE": [-0.42, 1.34, -1.3, 1.2, 2.9], "bonds_at_the_saddle": "C–H 1.68 Å", "log10_prefactor": 12.9}, {"step": "CH3CC* + H* → CH3CCH*", "rev-vdW-DF2": [-0.78, 0.79, 3.9, 5.3, 6.3], "r²SCAN+rVV10": [-0.76, 0.82, 3.6, 5.0, 6.1], "optB88-vdW": [-0.75, 0.9, 2.7, 4.3, 5.4], "RPBE": [-0.77, 1.06, 1.0, 2.9, 4.2], "bonds_at_the_saddle": "C–H 1.83 Å", "log10_prefactor": 12.2}, {"step": "CH3CCH* → CH3CCH(g)", "rev-vdW-DF2": [1.94, 1.94, -3.0, 0.5, 2.9], "r²SCAN+rVV10": [1.94, 1.94, -2.9, 0.5, 2.9], "optB88-vdW": [2.07, 2.07, -4.3, -0.6, 1.9], "RPBE": [1.35, 1.35, 3.3, 5.7, 7.3], "log10_prefactor": 17.6}, {"step": "C2* + H* → CHC*", "rev-vdW-DF2": [-0.29, 0.59, 6.5, 7.6, 8.3], "r²SCAN+rVV10": [-0.19, 0.69, 5.5, 6.8, 7.6], "optB88-vdW": [-0.25, 0.66, 5.8, 7.0, 7.9], "RPBE": [-0.43, 0.7, 5.4, 6.6, 7.5], "bonds_at_the_saddle": "C–H 1.77 Å", "log10_prefactor": 12.8}, {"step": "CHC* + H* → C2H2*", "rev-vdW-DF2": [-0.93, 0.63, 5.5, 6.6, 7.4], "r²SCAN+rVV10": [-0.93, 0.64, 5.4, 6.5, 7.3], "optB88-vdW": [-0.89, 0.76, 4.1, 5.5, 6.5], "RPBE": [-0.95, 0.85, 3.1, 4.7, 5.7], "bonds_at_the_saddle": "C–H 1.67 Å", "log10_prefactor": 12.2}, {"step": "C2H2* + H* → CH2CH*", "rev-vdW-DF2": [-0.24, 0.78, 4.9, 6.3, 7.3], "r²SCAN+rVV10": [-0.21, 0.87, 4.0, 5.5, 6.6], "optB88-vdW": [-0.16, 0.85, 4.2, 5.7, 6.8], "RPBE": [-0.18, 0.85, 4.2, 5.7, 6.8], "bonds_at_the_saddle": "C–H 1.55 Å", "log10_prefactor": 13.2}, {"step": "CH2CH* + H* → C2H4*", "rev-vdW-DF2": [-0.82, 0.51, 7.8, 8.8, 9.5], "r²SCAN+rVV10": [-1.0, 0.4, 9.0, 9.8, 10.3], "optB88-vdW": [-0.73, 0.59, 6.9, 8.1, 8.8], "RPBE": [-0.92, 0.5, 8.0, 8.9, 9.5], "bonds_at_the_saddle": "C–H 1.92 Å", "log10_prefactor": 13.3}, {"step": "C2H4* → C2H4(g)", "rev-vdW-DF2": [1.38, 1.38, 2.6, 5.0, 6.7], "r²SCAN+rVV10": [1.38, 1.38, 2.6, 5.1, 6.8], "optB88-vdW": [1.48, 1.48, 1.5, 4.2, 6.0], "RPBE": [0.81, 0.81, 8.6, 10.0, 11.0], "log10_prefactor": 17.2}, {"step": "F* + H* → HF*", "times": "6", "rev-vdW-DF2": [1.7, 1.77, -5.6, -2.2, 0.1], "r²SCAN+rVV10": [1.68, 1.75, -5.3, -2.0, 0.3], "optB88-vdW": [1.9, 1.97, -7.7, -4.0, -1.4], "RPBE": [1.69, 1.82, -5.7, -2.5, -0.2], "bonds_at_the_saddle": "F–H 1.20 Å", "log10_prefactor": 13.3}, {"step": "HF* → HF(g)", "times": "6", "rev-vdW-DF2": [0.42, 0.42, 10.6, 11.3, 11.8], "r²SCAN+rVV10": [0.51, 0.51, 9.7, 10.6, 11.2], "optB88-vdW": [0.42, 0.42, 10.6, 11.3, 11.8], "RPBE": [0.16, 0.16, 13.0, 13.1, 13.1], "log10_prefactor": 15.0}, {"step": "H* + O* → OH*", "times": "2", "rev-vdW-DF2": [0.05, 1.01, 2.9, 4.7, 5.9], "r²SCAN+rVV10": [-0.08, 0.96, 3.4, 5.1, 6.3], "optB88-vdW": [0.21, 1.17, 1.2, 3.3, 4.7], "RPBE": [-0.01, 1.03, 2.6, 4.5, 5.7], "bonds_at_the_saddle": "O–H 1.45 Å", "log10_prefactor": 13.5}, {"step": "OH* + H* → H2O*", "times": "2", "rev-vdW-DF2": [0.88, 1.3, -0.4, 2.0, 3.7], "r²SCAN+rVV10": [0.74, 1.37, -1.1, 1.4, 3.2], "optB88-vdW": [1.41, -1.5, 1.1, 2.9], "RPBE": [0.77, 1.29, -0.2, 2.1, 3.7], "bonds_at_the_saddle": "O–H 1.32 Å", "log10_prefactor": 13.4}, {"step": "H2O* → H2O(g)", "times": "2", "rev-vdW-DF2": [0.76, 0.76, 8.1, 9.4, 10.2], "r²SCAN+rVV10": [0.89, 0.89, 6.8, 8.3, 9.3], "optB88-vdW": [0.76, 0.76, 8.1, 9.3, 10.2], "RPBE": [0.42, 0.42, 11.7, 12.4, 12.8], "log10_prefactor": 16.0}]}]}, "competing_reactions": {"fastest_steps_of_each_reactant_and_ligand": {"Cu(hfac)2*": [{"step": "Cu(hfac)2* → Cu(CF2C(O)CHC(CF3)O)(hfac)* + F*, with no saddle by assumption", "values": "as above"}, {"step": "Cu(hfac)2* → Cu(hfac)* + hfac*", "rev-vdW-DF2": [-1.48, 0.28, 9.8, 10.3, 10.7], "r²SCAN+rVV10": [-1.35, 0.53, 7.2, 8.2, 8.9], "optB88-vdW": [-1.54, 0.2, 10.7, 11.1, 11.3], "RPBE": [-1.23, 0.13, 11.5, 11.7, 11.9], "bonds_at_the_saddle": "Cu–O 3.65 Å", "log10_prefactor": 12.8}, {"step": "Cu(hfac)2* → Cu(CF3C(O)CC(CF3)O)(hfac)* + H*", "note": "Its top isn't a converged saddle, but is held where a learned potential's was. In DFT further bonds parted beyond its top.", "rev-vdW-DF2": [-0.17, 3.9, 5.5, 6.7], "r²SCAN+rVV10": [-0.08, 1.22, 2.4, 4.2, 5.6], "optB88-vdW": [-0.26, 1.12, 3.4, 5.1, 6.3], "RPBE": [0.01, 1.41, 0.3, 2.5, 4.1], "log10_prefactor": 14.9}, {"step": "Cu(hfac)2* → Cu(hfac)2(g)", "rev-vdW-DF2": [5.24, 5.24, -36.1, -26.5, -19.7], "r²SCAN+rVV10": [5.44, 5.44, -38.3, -28.3, -21.2], "optB88-vdW": [5.73, 5.73, -41.3, -30.7, -23.4], "RPBE": [2.63, 2.63, -8.3, -3.5, -0.2], "log10_prefactor": 19.6}], "Al(N(CH3)2)3*": [{"step": "Al(N(CH3)2)3* → Al(N(CH3)2)2* + N(CH3)2*", "values": "as above"}, {"step": "Al(N(CH3)2)3* → Al(N(CH3)2)3(g)", "rev-vdW-DF2": [3.02, 3.02, -12.4, -6.9, -3.1], "r²SCAN+rVV10": [3.28, 3.28, -15.2, -9.3, -5.1], "optB88-vdW": [3.15, 3.15, -13.8, -8.1, -4.1], "RPBE": [1.33, 1.33, 5.6, 7.9, 9.5], "log10_prefactor": 19.6}], "H2*": [{"step": "H2* → H2(g)", "rev-vdW-DF2": [0.05, 0.05, 12.0, 12.0, 11.9], "r²SCAN+rVV10": [0.05, 0.05, 12.1, 12.0, 11.9], "optB88-vdW": [0.06, 0.06, 11.9, 11.9, 11.8], "RPBE": [-0.01, 0.0, 12.7, 12.5, 12.4], "log10_prefactor": 12.4}, {"step": "H2* → 2 H*", "values": "as above"}], "hfac*": [{"step": "hfac* → CF2C(O)CHC(CF3)O* + F*", "rev-vdW-DF2": [-1.87, 0.01, 12.6, 12.6, 12.6], "r²SCAN+rVV10": [-1.89, 0.0, 12.9, 12.8, 12.8], "optB88-vdW": [-1.96, 0.0, 12.7, 12.7, 12.7], "RPBE": [-2.03, 0.06, 12.0, 12.1, 12.1], "bonds_at_the_saddle": "C–F 1.57 Å", "log10_prefactor": 12.6}, {"step": "hfac* → CF3C(O)CC(CF3)O* + H*", "rev-vdW-DF2": [0.68, 1.77, -3.5, -0.4, 1.7], "r²SCAN+rVV10": [0.75, 1.81, -3.9, -0.8, 1.4], "optB88-vdW": [0.67, 1.91, -4.9, -1.7, 0.6], "RPBE": [0.55, 1.67, -2.4, 0.5, 2.5], "bonds_at_the_saddle": "C–H 1.56 Å", "log10_prefactor": 15.1}], "N(CH3)2*": [{"step": "N(CH3)2* → CH3NCH2* + H*", "values": "as above"}]}, "the_precursor_alone": {"about": "One dose and purge of the precursor on the clean face at 400 °C, in rev-vdW-DF2's simulation.", "gases_given_off_less_taken_up_per_nm2": {"Cu(hfac)2(g)": -0.64}, "left_on_each_nm2": {"F*": 7.2, "O*": 0.98, "CCCHC(C)O*": 0.98, "Al*": 0.82, "Cu*": 0.29, "CC(O)CHC(C)O*": 0.22}, "one_of_its_routes": "4/5 CuAl(s) + Cu(hfac)2(g) → 1/5 Cu9Al4(s) + 2 CC(O)CHC(C)O* + 12 F*", "steps": [{"step": "Cu(hfac)2(g) → Cu(hfac)2*", "values": "as above"}, {"step": "Cu(hfac)2* → Cu(CF2C(O)CHC(CF3)O)(hfac)* + F*, with no saddle by assumption", "values": "as above"}, {"step": "Cu(CF2C(O)CHC(CF3)O)(hfac)* → Cu(hfac)* + CF2C(O)CHC(CF3)O*", "values": "as above"}, {"step": "Cu(hfac)* → Cu* + hfac*", "values": "as above"}, {"step": "hfac* → CF2C(O)CHC(CF3)O* + F*", "values": "as above"}, {"step": "CF2C(O)CHC(CF3)O* → CF3C(O)CHC(CF)O* + F*", "times": "2", "values": "as above"}, {"step": "CF3C(O)CHC(CF)O* → CF2C(O)CHC(CF)O* + F*", "times": "2", "values": "as above"}, {"step": "CF2C(O)CHC(CF)O* → CC(O)CHC(CF2)O* + F*", "times": "2", "values": "as above"}, {"step": "CC(O)CHC(CF2)O* → CC(O)CHC(CF)O* + F*", "times": "2", "values": "as above"}, {"step": "CC(O)CHC(CF)O* → CC(O)CHC(C)O* + F*", "times": "2", "values": "as above"}, {"step": "Cu* → Cu(s)", "values": "as above"}, {"step": "9/5 CuAl(s) → 1/5 Cu9Al4(s) + Al*", "times": "4/9", "reaction_energy_eV": {"rev-vdW-DF2": 0.4, "r²SCAN+rVV10": 0.63, "optB88-vdW": 0.31, "RPBE": 0.45}}, {"step": "9/4 Cu(s) + Al* → 1/4 Cu9Al4(s)", "times": "4/9", "reaction_energy_eV": {"rev-vdW-DF2": -0.84, "r²SCAN+rVV10": -1.13, "optB88-vdW": -0.69, "RPBE": -0.91}}]}, "by_thermodynamics": {"about": "Each reactant's most favourable overall reaction by itself or with the film, whatever its rate, among the calculated solids and this network's gases, by rev-vdW-DF2's free energy at 300 °C.", "Cu(hfac)2": {"reaction": "178/5 CuAl(s) + Cu(hfac)2(g) → 61/15 Cu9Al4(s) + 4/3 Al2O3(s) + 19/6 Al4C3(s) + 4 AlF3(s) + 1/2 CH4(g)", "electronic energy, and free energy at 200, 300 and 400 °C with each gas at 1 bar, in eV": {"rev-vdW-DF2": [-48.49, -46.84, -46.42, -46.05], "r²SCAN+rVV10": [-52.62, -50.97, -50.56, -50.18], "optB88-vdW": [-52.23, -50.59, -50.17, -49.8], "RPBE": [-39.83, -38.19, -37.77, -37.4]}, "agreement": "The functionals agree on the sign at 300 °C, where they differ by up to 12.79 eV, or 28% of its mean size."}, "Al(N(CH3)2)3": {"reaction": "72/5 CuAl(s) + [Al(N(CH3)2)3]2(g) → 8/5 Cu9Al4(s) + Al4C3(s) + 6 AlN(s) + 9 CH4(g)", "electronic energy, and free energy at 200, 300 and 400 °C with each gas at 1 bar, in eV": {"rev-vdW-DF2": [-17.94, -23.33, -24.26, -25.19], "r²SCAN+rVV10": [-19.57, -24.96, -25.89, -26.82], "optB88-vdW": [-19.13, -24.52, -25.45, -26.38], "RPBE": [-16.71, -22.1, -23.03, -23.96]}, "agreement": "The functionals agree on the sign at 300 °C, where they differ by up to 2.86 eV, or 12% of its mean size."}, "H2": "none"}, "decomposition_in_the_gas": {"method": "Single points in Gaussian bases in our DFT code, on PBE0-D3(BJ) structures, for the single steps that a search with the learned potential OrbMol-v2 found likeliest. Saddles have transition-state theory's rates, and bonds that break without one a ceiling, from rejoining at every collision. The rates are for 10 Pa of the vapour in 100 Pa of N2, and are forward ones alone, so less is lost where the products rejoin. Surfaces, chains and routes of several steps aren't counted, and can be far faster. Against 5 measured rates of silanes' and aluminium alkyls' eliminations at high pressure, the rates were off by a mean factor of 18.1 in ωB97M-V, 19.8 in PBE0-D3(BJ) and 86.0 in r²SCAN-D4. As free-energy barriers, in ωB97M-V, 8 differences between them of over 0.2 eV (0.68 on average) were 29% off, and 100% had the right sign. So ωB97M-V missed our pass mark (tenfold, with differences under 50% off and 85% right in sign). No transition metal's rate was checked, nor the slowing at low pressure. These rates aren't in the simulation.", "Cu(hfac)2": {"fastest_at_400_°C": "Cu(hfac)2 → Cu(hfac) + hfac", "log10 of a ceiling on the calculated channels' forward rate per second at 200, 300 and 400 °C": {"ωB97M-V": [-12.0, -6.1, -2.0], "PBE0-D3(BJ)": [-12.3, -6.5, -2.4], "r²SCAN-D4": [-9.9, -5.6, -2.3], "ωB97M(2)": [-8.6, -3.4, 0.3]}}, "Al(N(CH3)2)3": {"fastest_at_400_°C": "Al(N(CH3)2)3 → AlH(N(CH3)2)2 + CH3NCH2", "doubts": ["These are the rates of the route through single Al(N(CH3)2)3 alone, and neither the vapour's rate nor a ceiling on it: at 300 °C it's mostly oligomers, which may decompose far faster by themselves.", "Some of these results are doubtful; see the notes after them."], "log10 of the calculated channels' forward rate per second at 200, 300 and 400 °C": {"ωB97M-V": [-10.5, -5.0, -1.2], "PBE0-D3(BJ)": [-9.6, -4.3, -0.5], "r²SCAN-D4": [-8.3, -3.2, 0.4], "ωB97M(2)": [-10.5, -5.0, -1.2], "CCSD(T)": [-10.8, -5.3, -1.4]}, "notes_on_the_results": {"doubts": ["The splitting of Al2(N(CH3)2)6 isn't counted as decomposition. In ωB97M-V, under 0.1% of the formula units in 10 Pa are single Al(N(CH3)2)3 at 100 °C, and 16.8% at 400 °C. The total lacks their reactions with each other, and the oligomers' own channels."]}}, "H2": {"fastest_at_400_°C": "H2 → 2 H", "log10 of a ceiling on the calculated channels' forward rate per second at 200, 300 and 400 °C": {"ωB97M-V": [-39.8, -31.6, -25.8], "PBE0-D3(BJ)": [-38.0, -30.1, -24.5], "r²SCAN-D4": [-39.4, -31.3, -25.6], "ωB97M(2)": [-39.8, -31.6, -25.8], "CCSD(T)": [-40.2, -31.9, -26.1]}}}}, "simulated_growth": {"about": "Simulated every 25 °C. Growth is the metal's atoms a nm² in the last cycle, and counts from 0.15. It's unlimited, as in chemical vapour deposition, if it's over 30 or if a dose of the precursor by itself still deposits over a quarter as much after 200 to 1,900 s of it, on the shared steps, which lack any traps or routes that this cycle's add. That deposit may then still be changing, by tenfold or more. What one reactant deposits otherwise is named at about that share, and etching is a net loss of the metal. Such rates assume an endless supply of gas. Self-limited growth needn't be saturated, since the cycle may clear the residues that stop a reactant by itself. A window is where growth is self-limited, the metal's share of the deposit is within 9 at.% of the film's, the precursor doesn't go on depositing with its residues, and no foreign solid is named. One is named only if it's favoured at the end of every dose (in unlimited growth, of the precursor's), among the elements and the incomplete set of compounds, nearly all binary, that were calculated. The face also has to hold over one atom a nm² of each of its foreign elements, even if only in whole ligands, so a solid may be favoured within a window too. Of several, the one that gains most for each of its atoms is named, though another may be more stable. Where the cycles swing, and no solid passes that test in all of them, one that passes it in over half of them is named. All four functionals put every checked deposition from a halide, a carbonyl or RuO4 too far uphill, by about half of its enthalpy's mean size, so a lack of growth, or etching, may be false even where they agree.", "doubt": "As the precursor lands, a ligand already lets go of much of its hold on the metal, so its binding includes that, and its first barriers aren't those of the whole molecule. Whether a search finds such a form is partly chance, and can make similar precursors' binding differ by over 2 eV. The precursor's carbon has no sink in the model's main runs, so any that stays shuts the face, and limits the growth by assumption. A lack of deposition by the precursor alone, or a window's upper end, is therefore no sign that it's stable. In the other limit, if its carbon can also become graphite with no barrier, which may be too easy, the precursor alone still stops up to 650 °C in rev-vdW-DF2. Other residues, or fragments that don't reach bare C, can still shut the face, so that is no sign of stability either. Near or below the simulated amounts of F* and O*, DFT's layers rebuild the face or react, so their saturation is unsure, and a real face may go on reacting.", "rev-vdW-DF2": {"outcomes": {"50 to 75 °C": "no growth of CuAl, with solid Al2O3 favoured", "100 to 250 °C": "no growth of CuAl, with solid Al2O3 favoured; the co-reactant by itself, from the clean face, goes on depositing its own metal", "275 to 325 °C": "no growth of CuAl, with solid C favoured; the co-reactant by itself, from the clean face, goes on depositing its own metal", "350 to 550 °C": "no growth of CuAl, with solid Al2O3 favoured; the co-reactant by itself, from the clean face, goes on depositing its own metal", "575 to 650 °C": "the cycles deposit an excess of the co-reactant's metal, off the film's composition; the co-reactant by itself, from the clean face, goes on depositing its own metal"}, "°C": [100, 150, 200, 250, 300, 350, 400], "Cu in a cycle": [0, 0, 0, 0, 0.016, 0, 0], "Al in a cycle": [0, 0, 0, 0, 0, 0, 0], "Cu from the precursor alone, with no sink for its carbon": [0, 0, 0, 0, 0, 0, 0], "Cu from the precursor alone, if its residues can form solids, and its carbon graphite, with no barrier": [0, 0, 0, 0, 0, 0, 0], "atoms from Al(N(CH3)2)3 alone, in one dose after a long exposure of the clean face": [0.46, 34, 1100, 17000, 180000, 1200000, 5600000], "still_changing_in_the_last_cycle": "325 to 350 and 450 °C", "earlier_cycles_that_did_grow_where_the_last_doesn't,_if_ten_or_more": {"375 °C": 10, "400 °C": 10}, "C left in broken ligands by its first dose": [7.3, 7.1, 7.0, 6.6, 6.2, 6.1, 6.0], "at_400_°C_where_the_cycles_give_no_growth": {"left_on_each_nm2": {"O*": 11, "Al(N(CH3)2)2*": 1.4, "Al*": 1.1, "Cu*": 0.2}, "most_limiting_step": "OH* + H* → H2O*, in the dose and purge of H2. Its barrier on the bare face is 1.30 eV. Made ten times faster both ways, it raises the growth a few cycles later from 0.00065 to 0.0069, the most of 37 tried that pile up no residue. Over the last 20 of 200 more cycles the mean growth is 0.0053 with that haste, and 0.00076 without."}}, "r²SCAN+rVV10": {"outcomes": {"50 to 150 °C": "no growth of CuAl, with solid Al2O3 favoured", "175 to 275 °C": "no growth of CuAl, with solid Al2O3 favoured; the co-reactant by itself, from the clean face, goes on depositing its own metal", "300 to 325 °C": "no growth of CuAl, with solid C favoured; the co-reactant by itself, from the clean face, goes on depositing its own metal", "350 to 525 °C": "no growth of CuAl, with solid Al2O3 favoured; the co-reactant by itself, from the clean face, goes on depositing its own metal", "550 to 650 °C": "the cycles deposit an excess of the co-reactant's metal, off the film's composition; the co-reactant by itself, from the clean face, goes on depositing its own metal"}, "°C": [100, 150, 200, 250, 300, 350, 400], "Cu in a cycle": [0, 0, 0, 0, 0, 0.0069, 0], "Al in a cycle": [0, 0, 0, 0, 0, 0, 0], "Cu from the precursor alone, with no sink for its carbon": [0.0067, 0, 0, 0, 0, 0, 0], "Cu from the precursor alone, if its residues can form solids, and its carbon graphite, with no barrier": [0.0067, 0, 0, 0, 0, 0, 0], "atoms from Al(N(CH3)2)3 alone, in one dose after a long exposure of the clean face": [0, 0.042, 2.3, 69, 1200, 13000, 100000], "still_changing_in_the_last_cycle": "275 to 375 °C", "C left in broken ligands by its first dose": [4.0, 5.7, 6.4, 6.4, 6.3, 6.2, 6.1], "at_400_°C_where_the_cycles_give_no_growth": {"left_on_each_nm2": {"O*": 11, "Al*": 8.1, "Al(N(CH3)2)2*": 1.6, "Al(N(CH3)2)3*": 0.21}}}, "optB88-vdW": {"outcomes": {"50 to 75 °C": "no growth of CuAl, with solid Al2O3 favoured", "100 to 575 °C": "no growth of CuAl, with solid Al2O3 favoured; the co-reactant by itself, from the clean face, goes on depositing its own metal", "600 to 650 °C": "the cycles deposit an excess of the co-reactant's metal, off the film's composition; the co-reactant by itself, from the clean face, goes on depositing its own metal"}, "°C": [100, 150, 200, 250, 300, 350, 400], "Cu in a cycle": [0, 0, 0, 0, 0, 0.013, 0.0066], "Al in a cycle": [0, 0, 0, 0, 0, 0, 0.012], "Cu from the precursor alone, with no sink for its carbon": [0, 0, 0, 0, 0, 0, 0], "Cu from the precursor alone, if its residues can form solids, and its carbon graphite, with no barrier": [0, 0, 0, 0, 0, 0, 0.0059], "atoms from Al(N(CH3)2)3 alone, in one dose after a long exposure of the clean face": [0.57, 44, 210, 2000, 72000, 790000, 3500000], "still_changing_in_the_last_cycle": "375 to 475 °C", "C left in broken ligands by its first dose": [7.7, 7.5, 7.0, 6.2, 5.9, 5.9, 5.9], "at_400_°C_where_the_cycles_give_no_growth": {"left_on_each_nm2": {"O*": 10, "Al(N(CH3)2)2*": 1.5, "Al*": 0.93, "Cu*": 0.62}, "most_limiting_step": "The face is still slowly filling with O, of which the doses remove less than they bring."}}, "RPBE": {"outcomes": {"50 °C": "no growth of CuAl, with solid Al2O3 favoured", "75 to 300 °C": "no growth of CuAl, with solid Al2O3 favoured; the co-reactant by itself, from the clean face, goes on depositing its own metal", "325 to 450 °C": "no growth of CuAl, with solid C favoured; the co-reactant by itself, from the clean face, goes on depositing its own metal", "475 to 550 °C": "no growth of CuAl, with solid Al2O3 favoured; the co-reactant by itself, from the clean face, goes on depositing its own metal", "575 °C": "the cycles deposit an excess of the co-reactant's metal, with solid Al2O3 favoured; the co-reactant by itself, from the clean face, goes on depositing its own metal", "600 to 650 °C": "the cycles deposit an excess of the co-reactant's metal, off the film's composition; the co-reactant by itself, from the clean face, goes on depositing its own metal"}, "°C": [100, 150, 200, 250, 300, 350, 400], "Cu in a cycle": [0, 0, 0, 0, 0, 0, 0], "Al in a cycle": [0, 0, 0, 0, -0.0073, -0.0051, 0], "Cu from the precursor alone, with no sink for its carbon": [0, 0, 0, 0, 0, 0, 0], "Cu from the precursor alone, if its residues can form solids, and its carbon graphite, with no barrier": [0, 0, 0, 0, 0, 0, 0], "atoms from Al(N(CH3)2)3 alone, in one dose after a long exposure of the clean face": [20, 910, 12000, 76000, 180000, 100000, 39000], "still_changing_in_the_last_cycle": "475 °C", "where_the_film_loses_almost_only_Al,_which_can't_last": "275 °C", "where_the_layer_swings_from_cycle_to_cycle_so_that_the_last_ones'_mean_is_given": "575 °C", "C left in broken ligands by its first dose": [7.6, 7.0, 6.2, 5.4, 5.0, 5.0, 5.0], "at_400_°C_where_the_cycles_give_no_growth": {"left_on_each_nm2": {"O*": 6.3, "Cu*": 0.99, "CCCCC*": 0.76, "Al*": 0.59}, "most_limiting_step": "The face is still slowly filling with O, of which the doses remove less than they bring."}}, "rev-vdW-DF2, if every adsorbate crowds every other": {"50 to 175 °C": "no growth of CuAl, with solid Al2O3 favoured", "200 to 650 °C": "no growth of CuAl, with solid Al2O3 favoured; the co-reactant by itself, from the clean face, goes on depositing its own metal"}}, "one_simulated_cycle": {"about": "Cycle 100 of rev-vdW-DF2's simulation at 400 °C, on each nm². Only the largest amounts are given.", "doses": [{"dose": "Cu(hfac)2", "gases_given_off_less_taken_up": {"Al(N(CH3)2)3(g)": 0.0066}, "left_after_its_purge": {"O*": 11, "Al(N(CH3)2)2*": 1.4, "Al*": 1.1, "Cu*": 0.2}, "change_in_solids": {}}, {"dose": "Al(N(CH3)2)3", "gases_given_off_less_taken_up": {"Al(N(CH3)2)3(g)": 0.29, "[Al(N(CH3)2)3]2(g)": -0.2, "CH3NCH2(g)": 0.03, "AlH(N(CH3)2)2(g)": 0.029}, "left_after_its_purge": {"O*": 11, "Al(N(CH3)2)2*": 1.5, "Al*": 1.1, "Cu*": 0.21}, "change_in_solids": {}}, {"dose": "H2", "gases_given_off_less_taken_up": {"Al(N(CH3)2)3(g)": 0.032, "H2(g)": -0.031, "AlH(N(CH3)2)2(g)": 0.029, "HN(CH3)2(g)": 0.019, "HF(g)": 0.006}, "left_after_its_purge": {"O*": 11, "Al(N(CH3)2)2*": 1.4, "Al*": 1.1, "Cu*": 0.2}, "change_in_solids": {}}]}, "simulated_window_up_to_400_°C": {"rev-vdW-DF2": "none", "r²SCAN+rVV10": "none", "optB88-vdW": "none", "RPBE": "none", "agreement": "No functional has one.", "rev-vdW-DF2, if every adsorbate crowds every other": "none", "rev-vdW-DF2, if the steps whose tops weren't found have no barrier": "none"}}